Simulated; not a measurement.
{"reaction": "[NbO(OH)₃(H₂O)₂] + HF ⇌ [NbOF(OH)₂(H₂O)₂] + H₂O", "what": "Exchange of hydroxide, oxide or water for HF, to give Nb(V) with 1 × fluoride, at a net charge of 0", "ligand": {"name": "fluoride", "as_a_neutral_molecule": "HF", "SMILES_without_its_movable_protons,_and_with_its_donors_numbered": "[F-:1]"}, "about": "An equilibrium in water at 25 °C and infinite dilution, of the sort that decides what wet etches, cleans and polishes dissolve and keep in solution. A complex here has one central atom, and is given in its lowest form found, with whatever number of bound waters that has. Ions and ligands are crossed to fill series, so many of these species would really precipitate, polymerise or react further, or form too slowly to be seen, and none of that is considered.", "series": ["Exchange of hydroxide, oxide or water for HF, to give M(V) with 1 × fluoride, at a net charge of 0", "Exchange of hydroxide, oxide or water for L, with a charge of 0, to give Nb(V) with 1 × L, at a net charge of 0", "Exchange of hydroxide, oxide or water for HF, to give Nb(V) with n × fluoride, at a net charge of 0", "Exchange of hydroxide, oxide or water for HF, to give Nb(V) with 1 × fluoride, at a net charge of q"], "method": {"solvent": "There are two models of the water, both inside a continuum. The fuller one gives each solute 12 explicit outer waters, beyond any that are bound to its centre. The other has no outer waters. The continuum has no hydrogen bonds, and hydrates small or highly charged ions too weakly, so without outer waters a reaction that neutralises charge is often too favourable by many powers of ten.", "structures": "The learned potential OrbMol-v2, with a cheap continuum and corrections from DFT, searched the number of bound waters, the donors, the protons' places, the shape and the conformation. The lowest forms were then relaxed in B3LYP-D4 by PySCF, in C-PCM water with SMD's radii, with def2-SVP on H to F, def2-TZVP on heavier atoms (less the main groups' f functions), and diffuse functions on N, chalcogens and halogens. They were ranked by their free energy in ωB97M-V, the main method, less 8 kJ/mol for each bound water, which is our estimate of its gain from outer waters. The lowest was given outer waters, as were any close second and any likely form with one or two more bound waters, which may last only among outer ones. The lowest of those was then taken, by that method and the potential's vibrations, or by DFT's own where those were in doubt. It's used in every method. The model with no outer waters uses the form from which that cluster was begun, which needn't be its own lowest. Except under its clusters, a species is described below as it is with no outer waters.", "outer_waters": "The learned potential searched about 250 arrangements of the outer waters on that form, and B3LYP-D4 relaxed the whole of the likeliest cluster in which the solute keeps its protons and ligands. Its vibrations are from one-sided differences of DFT's forces, less the potential's estimate of their anharmonic error. A solute X has the chemical potential of X(H₂O)₁₂, less that of (H₂O)₁₂ at a twelfth of the liquid's concentration. One minimum so stands for the liquid's many arrangements. Bound waters may come off as it relaxes, which leaves more than 12 outer ones, and those further ones are subtracted at water's own chemical potential. The solute's conformation isn't searched again among the waters, so it may keep an inner hydrogen bond that they would really open. A free ligand, or an ion with only water's ligands, usually has the mean of two or three independent searches. Any CCSD(T) value with outer waters is ωB97M-V's, plus what CCSD(T) changes in the reaction without them, in which each proton is for this counted as H₃O⁺ less H₂O. There is none if a species has another form among the waters.", "free_energies": "All methods share the terms for nuclear motion: a rigid rotor with B3LYP-D4's unscaled harmonic vibrations, from differences of its forces, with Grimme's free-rotor entropy for modes under about 100 cm⁻¹. Small imaginary wavenumbers, which waters' nearly free turns often give, count as real. The terms include the spin's multiplicity and the symmetry number, which for a complex and its clusters is that of its donors on the nearest ideal polyhedron, halved if it's chiral and its ligand isn't. A linear complex has the whole molecule's, if that is larger. Other forms, conformers and orbital degeneracy aren't counted. Solutes are at 1 mol/L, and water is the pure liquid.", "stand_ins": "So it searched again, with a closed-shell element standing in for the centre, for the outer waters of [NbO(OH)₃(H₂O)₂], and for the outer waters of [NbOF(OH)₂(H₂O)₂]. DFT relaxed both results with the real element, and the second was taken if it was clearly lower or a new form.", "energies": "Final energies are single points by PySCF, in the def2-TZVPD basis with density fitting, in SMD's continuum of water at 25 °C, with SMD18's radii for Br and I and at least 2 Å for each metal. Elements past Kr have def2's scalar-relativistic core potentials, and there is no other relativity, no spin–orbit coupling and no counterpoise correction. The second continuum is C-PCM, with 1.2 times the van der Waals radii (1.32 Å for H, and at least 2.4 Å for metals) and no surface tensions. The values in a vacuum are on the same structures. There most ions with two or more negative charges don't bind their last electrons, which only the basis holds in. CCSD(T) is a composite estimate of its basis limit in a vacuum, with ωB97M-V's solvation energy added: Hartree–Fock in quadruple zeta, MP2's correlation extrapolated from triple and quadruple zeta (both by PySCF), and Psi4's DLPNO-CCSD(T) less its local MP2 in triple zeta, with its normal cut-offs, but for a tight one on pairs and looser ones on triples. The bases are jun-cc-pV(n+d)Z for H, B to F and Al to Cl, cc-pwCVnZ for the d block, and aug-cc-pwCVnZ less its highest diffuse shell for the heavier p block, with core potentials from Cu on. The d block's outer cores and the heavier p block's d shells are correlated, and other cores are frozen. On 14 small reactions of ours, the local approximation was 0.014 eV (0.6% of their mean size) from canonical CCSD(T) on average, and at most 0.04 eV (3%), and bound every complex a little too weakly. The local approximation can err more for a metal's oxo ions than for other species. On seven such reactions it was within 0.04 eV of canonical CCSD(T) for four, and off by 1.0, 2.2 and 2.3 powers of ten for the rest, the last being for HMnO₄'s pKa with no outer waters, which it puts at −2.0 against the canonical −4.3 (about 50% off).", "water": "With outer waters, a water molecule's chemical potential is the step from (H₂O)₁₂ to (H₂O)₁₃, by the means of about 16 searches of each. Without them, it's that of one molecule in the continuum, at 55.34 mol/L.", "properties": "Charges, spins and Wiberg's bond orders are of ωB97M-V's orbitals in SMD, in intrinsic atomic orbitals that are built on the free atoms' Hartree–Fock orbitals. The frontier levels are that calculation's too, where the lowest empty one is often a diffuse state, and the dipole is about the centre of mass.", "tests": "Of 464 species that were searched again with twice the starts, 13 came out over 14 kJ/mol lower with outer waters, which is 2.5 powers of ten in a constant, and 13 as much higher. The largest fall was 25 kJ/mol. Of 925 searches of outer waters on ions that had several, 1 ended over 25 kJ/mol above their middle one, or the lower of two. Such a stray is left out, but wouldn't be noticed in a complex with a ligand, which nearly always has only one. In 189 reactions with no outer waters, ωB97M-V/def2-QZVPPD was 2.9 kJ/mol from the main method on average (4.2% of their free energies' mean size). In 189 reactions with no outer waters, ωB97M-V by Psi4 was 0.9 kJ/mol from the main method on average (1.3% of their free energies' mean size).", "runs": "The runs below include those on rival forms, whose warnings needn't apply to the forms that are used."}, "results": [{"model": "with 12 outer waters", "equation": "[NbO(OH)₃(H₂O)₂] + HF ⇌ [NbOF(OH)₂(H₂O)₂] + H₂O", "known_error": "We found too few measured constants of this sort to check it. As a rough guide, this is the check of our binding constants. Against 553 binding constants that were measured, or follow from measured constants, ωB97M-V's values with 12 outer waters were 2.5 powers of ten off on average (50% of their mean size), with a mean error of +1.8.", "scatter": "Independent searches of one solute's outer waters scatter by about 6 kJ/mol, which here is a standard deviation of about 1.4 in the value.", "log₁₀ K of exchange": {"ωB97M-V": 7.4, "PBE0-D3(BJ)": 7.1, "r²SCAN-D4": 6.3, "CCSD(T)": 6.8}, "agreement": "The 4 methods agree in sign, and span 1.1, or 15% of ωB97M-V's value. They share the structures and the model of the water, whose errors aren't in that spread."}, {"model": "with no outer waters", "equation": "[NbO(OH)₃(H₂O)₂] + HF ⇌ [NbOF(OH)₂(H₂O)₂] + H₂O", "known_error": "We found too few measured constants of this sort to check it. As a rough guide, this is the check of our binding constants. Against 553 binding constants that were measured, or follow from measured constants, ωB97M-V's values with no outer waters were 9.3 powers of ten off on average (185% of their mean size), with a mean error of +9.3.", "log₁₀ K of exchange": {"ωB97M-V": 9.9, "PBE0-D3(BJ)": 9.5, "r²SCAN-D4": 10.1, "LC-ωPBE-D3(BJ)": 10.3, "CCSD(T)": 9.3}, "agreement": "The 5 methods agree in sign, and span 1.0, or 10% of ωB97M-V's value. They share the structures and the model of the water, whose errors aren't in that spread.", "in_another_continuum": {"ωB97M-V in C-PCM": 9.9}}], "free_energy's_parts_kJ_per_mol": {"ωB97M-V energy in a vacuum": -84.2, "ωB97M-V SMD solvation": 19.0, "B3LYP-D4 nuclear motion, with spin and symmetry": 8.8, "total with no outer waters": -56.3, "ωB97M-V change to the model with outer waters": 14.0, "total with 12 outer waters": -42.3}, "species": [{"species": "[NbO(OH)₃(H₂O)₂]", "spin": "singlet", "coordination_number": 6, "shape": "distorted octahedral", "opposite_each_other": ["H₂O and O", "H₂O and OH"], "bonds_to_the_centre": [{"donor": "O", "B3LYP-D4_lengths_Å": [1.738], "ωB97M-V_bond_orders": [1.81]}, {"donor": "OH", "B3LYP-D4_lengths_Å": [1.953, 1.971, 1.981], "ωB97M-V_bond_orders": [0.82, 0.78, 0.74]}, {"donor": "H₂O", "B3LYP-D4_lengths_Å": [2.306, 2.452], "ωB97M-V_bond_orders": [0.26, 0.17]}], "ωB97M-V_charges_e": {"Nb": 1.81, "OH, on average": -0.46, "O": -0.71, "H₂O, on average": 0.14}, "most_positive_proton": {"on": "O", "ωB97M-V_charge_e": 0.436, "B3LYP-D4_bond_length_Å": 0.971}, "ωB97M-V_levels_eV": {"highest filled": -10.739, "lowest empty": 0.61}, "ωB97M-V_dipole_D": 14.26, "ωB97M-V_SMD_solvation_energy_kJ_per_mol": -180.0, "CCSD_T1_diagnostic": 0.0206, "B3LYP-D4_zero_point_energy_kJ_per_mol": 235.9, "symmetry_number": 1, "searched": {"relaxations by the learned potential": 264, "constitutions ranked by DFT": 18, "forms that DFT began to relax": 6}, "other_forms": [{"form": "[NbO(OH)₃(H₂O)]", "spin": "singlet", "shape": "trigonal bipyramidal", "donors": {"O": 1, "OH": 3, "H₂O": 1}, "free_energy_above_it_with_no_outer_waters_kJ_per_mol": {"ωB97M-V": -0.7, "PBE0-D3(BJ)": -6.0, "r²SCAN-D4": 1.4, "LC-ωPBE-D3(BJ)": -3.2}}, {"form": "[NbO(OH)₃]", "spin": "singlet", "shape": "tetrahedral", "donors": {"OH": 3, "O": 1}, "free_energy_above_it_with_no_outer_waters_kJ_per_mol": {"ωB97M-V": -1.9, "PBE0-D3(BJ)": -12.2, "r²SCAN-D4": 1.2, "LC-ωPBE-D3(BJ)": -9.0}}], "forms_compared_with_outer_waters": {"about": "Each is from its own search, and as DFT left it. Their free energies are by ωB97M-V and the learned potential's vibrations, and are unsure by about 10 kJ/mol. ", "forms": [{"form": "[NbO(OH)₃(H₂O)₂]", "spin": "singlet", "shape": "octahedral", "donors": {"OH": 3, "O": 1, "H₂O": 2}, "free_energy_kJ_per_mol": 0}, {"form": "[NbO(OH)₃(H₂O)]", "spin": "singlet", "shape": "trigonal bipyramidal", "donors": {"OH": 3, "O": 1, "H₂O": 1}, "free_energy_kJ_per_mol": 29}]}, "its_clusters_with_outer_waters": [{"hydrogen_bonds_given_to_the_outer_waters": 7, "hydrogen_bonds_taken_from_them": 5, "ωB97M-V_charge_on_them_e": 0.13, "B3LYP-D4_bonds_to_the_centre_Å": {"O": [1.759], "OH": [1.932, 1.984, 1.989], "H₂O": [2.206, 2.498]}, "ωB97M-V_chemical_potential_less_that_with_no_outer_waters_kJ_per_mol": -8.4}, {"hydrogen_bonds_given_to_the_outer_waters": 7, "hydrogen_bonds_taken_from_them": 6, "ωB97M-V_charge_on_them_e": 0.07, "B3LYP-D4_bonds_to_the_centre_Å": {"O": [1.76], "OH": [1.939, 1.961, 2.013], "H₂O": [2.227, 2.421]}, "ωB97M-V_chemical_potential_less_that_with_no_outer_waters_kJ_per_mol": 0.2}]}, {"species": "HF", "spin": "singlet", "most_positive_proton": {"on": "F", "ωB97M-V_charge_e": 0.511, "B3LYP-D4_bond_length_Å": 0.936}, "ωB97M-V_most_negative_donor's_charge_e": -0.51, "ωB97M-V_levels_eV": {"highest filled": -14.327, "lowest empty": 2.126}, "ωB97M-V_dipole_D": 2.17, "ωB97M-V_SMD_solvation_energy_kJ_per_mol": -17.9, "CCSD_T1_diagnostic": 0.01, "B3LYP-D4_zero_point_energy_kJ_per_mol": 23.4, "symmetry_number": 1, "searched": {"relaxations by the learned potential": 88, "constitutions ranked by DFT": 1, "forms that DFT began to relax": 1}, "its_clusters_with_outer_waters": [{"hydrogen_bonds_given_to_the_outer_waters": 1, "hydrogen_bonds_taken_from_them": 2, "ωB97M-V_charge_on_them_e": 0.17, "ωB97M-V_chemical_potential_less_that_with_no_outer_waters_kJ_per_mol": -12.1}, {"hydrogen_bonds_given_to_the_outer_waters": 1, "hydrogen_bonds_taken_from_them": 1, "ωB97M-V_charge_on_them_e": 0.16, "ωB97M-V_chemical_potential_less_that_with_no_outer_waters_kJ_per_mol": -9.1}, {"hydrogen_bonds_given_to_the_outer_waters": 1, "hydrogen_bonds_taken_from_them": 2, "ωB97M-V_charge_on_them_e": 0.17, "ωB97M-V_chemical_potential_less_that_with_no_outer_waters_kJ_per_mol": -8.6}]}, {"species": "[NbOF(OH)₂(H₂O)₂]", "spin": "singlet", "coordination_number": 6, "shape": "distorted octahedral", "opposite_each_other": ["H₂O and O", "H₂O and OH"], "bonds_to_the_centre": [{"donor": "F", "B3LYP-D4_lengths_Å": [1.968], "ωB97M-V_bond_orders": [0.59]}, {"donor": "O", "B3LYP-D4_lengths_Å": [1.732], "ωB97M-V_bond_orders": [1.83]}, {"donor": "OH", "B3LYP-D4_lengths_Å": [1.938, 1.956], "ωB97M-V_bond_orders": [0.86, 0.8]}, {"donor": "H₂O", "B3LYP-D4_lengths_Å": [2.29, 2.432], "ωB97M-V_bond_orders": [0.27, 0.17]}], "ωB97M-V_charges_e": {"Nb": 1.86, "F": -0.59, "OH, on average": -0.43, "O": -0.69, "H₂O, on average": 0.14}, "most_positive_proton": {"on": "O", "ωB97M-V_charge_e": 0.439, "B3LYP-D4_bond_length_Å": 0.972}, "ωB97M-V_levels_eV": {"highest filled": -11.122, "lowest empty": 0.624}, "ωB97M-V_dipole_D": 12.32, "ωB97M-V_SMD_solvation_energy_kJ_per_mol": -148.2, "CCSD_T1_diagnostic": 0.0204, "B3LYP-D4_zero_point_energy_kJ_per_mol": 207.2, "symmetry_number": 0.5, "searched": {"relaxations by the learned potential": 264, "constitutions ranked by DFT": 15, "forms that DFT began to relax": 6}, "other_forms": [{"form": "[NbOF(OH)₂(H₂O)]", "spin": "singlet", "shape": "trigonal bipyramidal", "donors": {"F": 1, "OH": 2, "O": 1, "H₂O": 1}, "free_energy_above_it_with_no_outer_waters_kJ_per_mol": {"ωB97M-V": 16.0, "PBE0-D3(BJ)": 8.8, "r²SCAN-D4": 16.0, "LC-ωPBE-D3(BJ)": 11.8}}], "B3LYP-D4_harmonic_wavenumbers_cm⁻¹": "110 115 121 134 152 169 185 200 209 228 244 248 285 304 321 348 386 498 519 563 592 603 636 659 934 1566 1574 3743 3759 3778 3795 3820 3837", "B3LYP-D4_atoms_Å": "Nb 0.000 0.000 0.000; F -1.373 -1.404 -0.133; O 0.430 1.894 -0.237; O 1.394 -0.787 -0.661; O 0.355 -0.240 1.890; O -2.023 1.121 0.755; O -0.976 0.348 -2.042; H 1.269 2.131 -0.661; H -0.268 0.132 2.535; H -2.874 0.700 0.554; H -2.126 2.053 0.505; H -1.137 1.271 -2.298; H -1.798 -0.137 -2.226", "its_clusters_with_outer_waters": [{"hydrogen_bonds_given_to_the_outer_waters": 6, "hydrogen_bonds_taken_from_them": 5, "ωB97M-V_charge_on_them_e": 0.19, "B3LYP-D4_bonds_to_the_centre_Å": {"F": [1.979], "O": [1.754], "OH": [1.901, 1.979], "H₂O": [2.205, 2.442]}, "ωB97M-V_chemical_potential_less_that_with_no_outer_waters_kJ_per_mol": -9.1}], "the_first_cluster's_B3LYP-D4_atoms_Å": "Nb 0.000 0.000 0.000; F -1.366 -1.431 0.020; O 0.685 1.798 -0.463; O 1.425 -0.982 -0.288; O 0.056 0.200 1.890; O -2.122 1.209 -0.018; O -0.602 0.033 -2.121; H 0.070 2.433 -0.905; H -0.290 0.937 2.471; H -2.841 0.673 -0.453; H -2.004 1.994 -0.604; H 0.036 0.340 -2.826; H -1.281 -0.559 -2.537; O -1.189 -3.560 -1.730; H -0.246 -3.429 -1.986; H -1.295 -2.950 -0.972; O -4.040 -0.248 -1.252; H -4.698 0.304 -1.701; H -3.583 -0.742 -1.970; O -0.871 2.773 -4.289; H -1.638 2.372 -4.725; H -0.181 2.070 -4.287; O 2.871 1.769 -2.086; H 2.126 1.828 -1.435; H 3.179 2.680 -2.202; O -0.675 2.316 3.344; H -1.583 2.492 3.003; H -0.074 2.888 2.811; O 1.200 3.493 1.678; H 1.066 2.886 0.911; H 1.058 4.382 1.320; O -1.295 3.265 -1.651; H -1.196 3.124 -2.629; H -1.416 4.217 -1.519; O -3.190 2.445 2.220; H -3.515 3.310 1.924; H -2.868 2.000 1.400; O -2.478 -1.619 -3.100; H -2.072 -2.457 -2.753; H -2.594 -1.735 -4.055; O 1.468 -2.860 -2.275; H 1.537 -2.187 -1.551; H 2.141 -3.527 -2.073; O 1.108 0.864 -3.974; H 1.842 1.193 -3.399; H 1.397 -0.011 -4.336; O 1.705 -1.676 -4.750; H 2.602 -1.833 -5.081; H 1.671 -2.132 -3.873"}], "run_times": ["a search by a learned potential (OrbMol-v2, with a cheap continuum), with single points by B3LYP-D4 in C-PCM water in PySCF, 4 runs (2 to 17 atoms): 18 to 141 s each on 8 vCPUs (AMD EPYC, Intel Xeon).", "relaxation of the likeliest forms by B3LYP-D4 in C-PCM water, in PySCF, 2 runs (13 to 14 atoms): 191 to 312 s each on 8 vCPUs (AMD EPYC).", "a search by a learned potential (OrbMol-v2, with a cheap continuum), with single points and forces by B3LYP-D4 in C-PCM water in PySCF, 2 runs (16 to 17 atoms): 157 to 160 s each on 8 vCPUs (Intel Xeon).", "relaxation of the likeliest forms by B3LYP-D4 in C-PCM water, in PySCF, 2 runs (2 to 3 atoms): 16 to 17 s each on 4 vCPUs (AMD EPYC).", "vibrations by B3LYP-D4 in C-PCM water, in PySCF, 5 runs (2 to 11 atoms): 5 to 225 s each on 4 vCPUs (AMD EPYC, Intel Xeon).", "def2-TZVPD single points in PySCF, in four functionals in SMD water, and in ωB97M-V also in C-PCM and a vacuum, 10 runs (2 to 14 atoms): 9 to 434 s each on 4 vCPUs (AMD EPYC).", "vibrations by B3LYP-D4 in C-PCM water, in PySCF, 2 runs (13 to 14 atoms): 140 to 190 s each on 16 vCPUs (AMD EPYC).", "a search for forms with more bound waters by a learned potential (OrbMol-v2, with a cheap continuum), with single points by B3LYP-D4 in C-PCM water in PySCF, 2 runs (16 to 17 atoms): 38 to 50 s each on 8 vCPUs (AMD EPYC, Intel Xeon).", "a search of outer waters by a learned potential (OrbMol-v2, with a cheap continuum), 8 runs (38 to 50 atoms): 322 to 1,132 s each on 32 vCPUs (AMD EPYC, Intel Xeon).", "relaxation with outer waters by B3LYP-D4 in C-PCM water, in PySCF, 13 runs (38 to 50 atoms): 313 to 1,544 s each on 16 vCPUs (AMD EPYC, Intel Xeon).", "a search of outer waters by a learned potential (OrbMol-v2, with a cheap continuum), with a closed-shell stand-in for the centre, 5 runs (44 to 50 atoms): 892 to 1,288 s each on 32 vCPUs (AMD EPYC, Intel Xeon).", "def2-TZVPD single points in PySCF, in three functionals in SMD water, 5 runs (44 to 50 atoms): 698 to 1,153 s each on 16 vCPUs (AMD EPYC, Intel Xeon).", "vibrations with outer waters by B3LYP-D4 in C-PCM water, in PySCF, 9 runs (38 to 50 atoms): 856 to 1,800 s each on 32 vCPUs (AMD EPYC, Intel Xeon).", "def2-TZVPD single points in PySCF, in three functionals in SMD water, 3 runs (38 atoms): 551 to 857 s each on 8 vCPUs (AMD EPYC, Intel Xeon)."]}